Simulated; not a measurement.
{"formula": "Ti3VPd12", "space_group": "P4/mmm", "property": "electric field gradients and quadrupole couplings", "method": {"name": "r²SCAN", "program": "our DFT code", "known_error": "In our tests on 74 crystals, none a known magnet or with a U, 83 quadrupole couplings lay typically 10% from the measured ones, but small ones can be far off, and in four salts with nearly degenerate d orbitals Fe's Mössbauer splittings were mostly 1.6 to 3 times too large."}, "notes": ["The gradients are for atoms at rest. Vzz is the tensor's principal value of largest size. A coupling is the size of eQVzz/h, for the isotope's tabulated quadrupole moment Q (Stone, IAEA, INDC(NDS)-0833, 2021). A site's number counts its element's sites in the structure's order.", "The gradients are those of the magnetic state, whose order, uneven filling of the orbitals or slight distortion can give a site a gradient or an asymmetry that the structure's symmetry forbids. Where it makes a site's atoms differ, the largest is given. An NQR line leaves out the hyperfine field of that order, which would split it.", "The remaining notes are on the crystal's structure and ground state.", "r²SCAN can give a metal moments that are too large, or that the real one lacks, and can choose the wrong order."], "caution": "Some of these results are doubtful; see the notes after them.", "values": {"sites": {"Ti1": {"Vzz_1e21_V_per_m2": -0.13, "asymmetry": 0.0, "isotope": "49Ti", "quadrupole_coupling_size_MHz": 0.787, "highest_NQR_line_MHz": 0.169}, "Ti2": {"Vzz_1e21_V_per_m2": -0.05, "asymmetry": 0.0, "isotope": "49Ti", "quadrupole_coupling_size_MHz": 0.299, "highest_NQR_line_MHz": 0.064}, "V": {"Vzz_1e21_V_per_m2": 1.13, "asymmetry": 0.0, "Vzz_axis": "along c", "isotope": "51V", "quadrupole_coupling_size_MHz": 1.42, "highest_NQR_line_MHz": 0.303}, "Pd1": {"Vzz_1e21_V_per_m2": -8.12, "asymmetry": 0.0, "isotope": "105Pd", "quadrupole_coupling_size_MHz": 130, "highest_NQR_line_MHz": 38.9}, "Pd2": {"Vzz_1e21_V_per_m2": -4.88, "asymmetry": 0.0, "isotope": "105Pd", "quadrupole_coupling_size_MHz": 77.9, "highest_NQR_line_MHz": 23.4}, "Pd3": {"Vzz_1e21_V_per_m2": -8.17, "asymmetry": 0.0, "isotope": "105Pd", "quadrupole_coupling_size_MHz": 130, "highest_NQR_line_MHz": 39.1}, "Pd4": {"Vzz_1e21_V_per_m2": -7.88, "asymmetry": 0.02, "isotope": "105Pd", "quadrupole_coupling_size_MHz": 126, "highest_NQR_line_MHz": 37.7}, "Pd5": {"Vzz_1e21_V_per_m2": -6.96, "asymmetry": 0.05, "isotope": "105Pd", "quadrupole_coupling_size_MHz": 111, "highest_NQR_line_MHz": 33.3}}}, "structure": {"cell": {"a": 3.892, "c": 15.575}, "sites": [["Ti", "1a", 0, 0, 0], ["Ti", "2g", 0, 0, 0.2524], ["V", "1b", 0, 0, 0.5], ["Pd", "1c", 0.5, 0.5, 0], ["Pd", "1d", 0.5, 0.5, 0.5], ["Pd", "2h", 0.5, 0.5, 0.2489], ["Pd", "4i", 0, 0.5, 0.1244], ["Pd", "4i", 0, 0.5, 0.3733]], "relaxed_in": "r²SCAN", "starting_structure": "a calculated one from the Alexandria database"}, "ground_state": {"method": "r²SCAN", "program": "our DFT code", "energy_above_hull_meV_per_atom": 0, "magnetic_order": "ferromagnetic", "kind_of_order_is_decided_in_this_method": false}, "notes_on_the_results": {"notes": ["By Löwdin's projections, V's d orbitals hold 3.64 electrons, and dxy + dx²−y² − (dxz + dyz)/2 − dz² is +0.08, with z along the axis of Vzz. These counts move charge from anions to cations, so they compare only between sites with like neighbours, and to about 0.03 electron. A positive imbalance makes Vzz more positive, but uneven p orbitals, which aren't counted, often outweigh it.", "The gradient at Pd1, Pd2, Pd3, Pd4 and Pd5 is what is left of large parts that cancel. In our repeats of gradients over 0.3 × 10²¹ V/m² that passed our other checks, our DFT code's and VASP's sizes differed by over a quarter at 3 of 36 sites of Pd and 12 of 55 of Pt.", "At Ti1, Ti2, Pd1, Pd2, Pd3, Pd4 and Pd5, a coarser mesh of k-points may change the gradient by up to a quarter, or by 0.04 × 10²¹ V/m² where it is small.", "The remaining notes are on the crystal's structure and ground state.", "The magnetic order is undecided, since the lowest states are too close to rank with confidence."]}, "run_times": {"this_property": ["Our DFT code, r²SCAN single point with electric field gradients, 2 runs (16 atoms, spin-polarised): 36 s (768 k-points) and 85 s (392 k-points) on 16 vCPUs.", "Our DFT code, r²SCAN single point (16 atoms, 1,152 k-points, spin-polarised): 2.9 min on 16 vCPUs (Intel Xeon).", "Together these used 78 vCPU-minutes."]}}